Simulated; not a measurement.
{"formula": "SrAlF5", "space_group": "P2_1/c", "property": "point defect", "of": {"defect": "interstitial Sr"}, "method": {"name": "HSE06 supercell at one k-point, with the atoms held where r²SCAN left them after a search in PBEsol, and corrected for its size", "program": "VASP 6.6.1, with our DFT code for the band gap and the permittivities, and pydefect 0.10.1 for the correction"}, "notes": ["Charges from +2 to 0 were calculated, in a supercell of 112 atoms whose images lie 11.6 Å apart. There, at one mean-value k-point, away from Γ, VASP relaxed eight defect structures with PBEsol, and then, with r²SCAN, the best at each charge that the defect held. A relaxation stops, often at its first step in the second functional, once it is predicted to gain under 4 meV more in the first or 8 meV in the second, and that gain is counted. One that runs out of steps may have up to 50 meV left. The size correction (after Kumagai and Oba) uses a static permittivity of 6.6 to 7.2 by axis.", "Each charge's spin was chosen at a k-point that splits degenerate levels, and in PBEsol unless another came close there, so a higher one may be the true one. Only its likeliest places were calculated, so a lower one may have been missed. Only the nearest neighbours are listed, so longer bonds may be left out.", "The remaining notes are on the crystal's structure and ground state.", "The gap of a halide in r²SCAN is typically 25 to 35% too narrow, by our tests."], "caution": "Some of these results are doubtful; see the notes after them.", "values": {"host_band_gap_eV": 9.82, "stable_charges": [2, 1, 0], "further_charges_may_be_stable": true, "transition_levels": [{"charges": "+2/+1", "above_valence_band_eV": 8.53, "below_conduction_band_eV": 1.29}, {"charges": "+1/0", "above_valence_band_eV": 9.34, "below_conduction_band_eV": 0.48}]}, "structure": {"cell": {"a": 8.93, "b": 7.446, "c": 13.425, "beta": 127.51}, "sites": [["Sr", "4e", 0.1752, 0.2183, 0.3595], ["Sr", "4e", 0.2642, 0.7202, 0.5395], ["Al", "4e", 0.2961, 0.206, 0.6641], ["Al", "4e", 0.3052, 0.6962, 0.3133], ["F", "4e", 0.0747, 0.2142, 0.6367], ["F", "4e", 0.1179, 0.7303, 0.1507], ["F", "4e", 0.1517, 0.5616, 0.3314], ["F", "4e", 0.2226, 0.611, 0.8489], ["F", "4e", 0.2295, 0.0511, 0.5428], ["F", "4e", 0.2392, 0.1111, 0.0604], ["F", "4e", 0.3704, 0.0122, 0.7757], ["F", "4e", 0.3978, 0.1628, 0.3023], ["F", "4e", 0.458, 0.6901, 0.7865], ["F", "4e", 0.4906, 0.6811, 0.4766]], "relaxed_in": "r²SCAN", "starting_structure": "a measured one from the Crystallography Open Database"}, "ground_state": {"method": "r²SCAN", "program": "our DFT code", "energy_above_hull_meV_per_atom": 0, "magnetic_order": "none"}, "notes_on_the_results": {"notes": ["VASP then ran HSE06 on three of the defect's structures and on the perfect cell, with the atoms held. Those are the states that were stable in r²SCAN or might become so, and the hybrid hasn't tested any other charge. The valence-band top is the perfect cell's highest level, moved by r²SCAN's step from its k-point to the true top, and the gap of 9.8 eV is HSE06's by our DFT code.", "As the Fermi level rises through the gap, the defect's charge goes from +2 to +1, then 0. (+2/+1) lies 8.53 eV above the valence-band top and 1.29 eV below the conduction-band bottom. (+1/0) lies 9.34 eV above the valence-band top and 0.48 eV below the conduction-band bottom. No negative state was found to be stable in the gap.", "Counting from the valence-band top, the study from r²SCAN's energies, in the same gap, has (+2/+1) at 8.39 eV; (+1/0) at 9.22 eV.", "At a charge of +2, it has 9 F at 2.39 to 2.91 Å. At a charge of +1, with one unpaired electron and 53% of the atoms' spin on one Sr, it has 10 F at 2.44 to 2.91 Å. At a charge of 0, with two unpaired electrons and 34% of the atoms' spin on one Sr, it has 10 F at 2.48 to 2.89 Å.", "No run was made at a negative charge, since the search stops where PBEsol shows no level of the defect's own for more electrons, so such a state isn't ruled out.", "HSE06 often makes so wide a gap too narrow, by a few tenths of an eV or, in the widest, by over 2 eV, so levels may lie further from one edge or both than is given, and one just inside the true gap may be missed."], "on_the_method": {"known_error": "This sort of defect wasn't checked systematically, but donors' levels deeper than 0.1 eV were 0.3 eV from measured ones on average, and anion vacancies' 0.5 eV."}}, "run_times": {"this_property": ["Our DFT code, r²SCAN single point (56 atoms, 18 k-points): 13 s on 16 vCPUs (Intel Xeon).", "Our DFT code, HSE06 single point with band energies (56 atoms, 8 k-points, bands at 2 k-points): 1.7 min on 32 vCPUs (AMD EPYC).", "Our DFT code, r²SCAN single point with band energies (56 atoms, 36 k-points, bands at 4 k-points): 33 s on 16 vCPUs (Intel Xeon).", "Our DFT code, r²SCAN DFPT Γ-point phonons, permittivity and Born charges with their ground state (56 atoms, 18 k-points, further k-points of its own for the field's response): 5.7 min on 16 vCPUs (Intel Xeon).", "pydefect, finite-size charge corrections, 9 runs: 2 to 4 s each on 4 vCPUs, summing to 21 s.", "Its runs, timed or not, include those on the perfect crystal, and the semilocal search for the defect's structures."]}}